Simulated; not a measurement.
{"formula": "V4Ga2N", "space_group": "I4_1/amd", "property": "Bader charges", "method": {"name": "r²SCAN, with Bader's analysis of the density", "program": "our DFT code", "known_error": "In our tests on over 100 crystals, our DFT code's and VASP's mean charges of an element differed by 0.01 e in the median, and by about 0.3 e at most, in perchlorates, where our DFT code's match a calculation with all the electrons."}, "notes": ["Sites are numbered by element in the order of the structure's list, and are given only where an element's atoms differ by 0.05 e or more.", "A Bader charge is not an oxidation state: in a salt it's usually smaller, and in an alloy it also counts how the atoms share the space.", "Our own script averages the atoms' charges, and gives any maximum of the density on a bond between two like atoms of a non-metal or metalloid to those atoms.", "Electrons between the atoms, as in an electride, count as an atom's unless the density has a maximum there.", "The remaining notes are on the crystal's structure and ground state.", "r²SCAN can give a metal moments that are too large, or that the real one lacks, and can choose the wrong order."], "caution": "The crystal's structure or ground state is in some doubt; see the notes after the results.", "structure": {"origin_choice": 2, "cell": {"a": 3.973, "c": 22.516}, "sites": [["V", "8e", 0, 0.25, 0.1207], ["V", "8e", 0, 0.25, 0.7869], ["Ga", "8e", 0, 0.25, 0.2931], ["N", "4a", 0, 0.75, 0.125]], "relaxed_in": "r²SCAN", "starting_structure": "a calculated one, made by putting other elements into a structure from the Materials Project or the Crystallography Open Database and relaxing it with the learned potential PET-OMat"}, "values": {"mean_charges_e": {"V": 0.87, "Ga": -0.81, "N": -1.84}, "charges_of_unlike_sites_e": {"V1": 0.99, "V2": 0.75}, "mean_basin_volumes_Å3": {"V": 11.0, "Ga": 17.5, "N": 9.7}}, "ground_state": {"method": "r²SCAN", "program": "our DFT code", "energy_above_hull_meV_per_atom": 66, "magnetic_order": "ferrimagnetic"}, "notes_on_the_results": {"notes": ["The remaining notes are on the crystal's structure and ground state.", "In its magnetic order, a distortion shifts atoms by up to 0.05 Å, which is averaged out in the structure that is given."]}, "run_times": {"this_property": ["Our DFT code, r²SCAN single point with Bader charges (14 atoms, 675 k-points, spin-polarised): 88 s on 16 vCPUs (AMD EPYC)."]}}